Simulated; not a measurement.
{"formula": "Sr2P", "space_group": "R-3m", "property": "electric field gradients and quadrupole couplings", "method": {"name": "r²SCAN+rVV10", "program": "our DFT code", "known_error": "These runs use our DFT code's usual PAW data, as the ground state did."}, "notes": ["The gradients are for atoms at rest. Vzz is the tensor's principal value of largest size. A coupling is the size of eQVzz/h, for the isotope's tabulated quadrupole moment Q (Stone, IAEA, INDC(NDS)-0833, 2021).", "The gradients are those of the magnetic state, whose order, uneven filling of the orbitals or slight distortion can give a site a gradient or an asymmetry that the structure's symmetry forbids. Where it makes a site's atoms differ, the largest is given. An NQR line leaves out the hyperfine field of that order, which would split it."], "caution": "Some of these results are doubtful; see the notes after them.", "values": {"sites": {"Sr": {"Vzz_1e21_V_per_m2": 2.67, "asymmetry": 0.0, "Vzz_axis": "along c", "isotope": "87Sr", "quadrupole_coupling_size_MHz": 19.7, "highest_NQR_line_MHz": 3.28}, "P": {"Vzz_1e21_V_per_m2": 2.77, "asymmetry": 0.0}}}, "structure": {"cell": {"a": 4.47, "c": 21.189}, "sites": [["Sr", "6c", 0, 0, 0.2604], ["P", "3a", 0, 0, 0]], "relaxed_in": "r²SCAN+rVV10", "starting_structure": "a calculated one from the Open Quantum Materials Database"}, "ground_state": {"method": "r²SCAN+rVV10", "program": "our DFT code", "energy_above_hull_meV_per_atom": 69, "magnetic_order": "ferromagnetic", "kind_of_order_is_decided_in_this_method": false}, "notes_on_the_results": {"notes": ["At P, a coarser mesh of k-points may change the gradient by up to a quarter, or by 0.04 × 10²¹ V/m² where it is small.", "The remaining notes are on the crystal's structure and ground state.", "An estimate puts this formula's other structure higher. It rests on a stored DFT result in VASP's r²SCAN, shifted by a fit to the scale of our DFT code's r²SCAN+rVV10. Only the shift depends on a structure that a learned potential relaxed.", "The magnetic order is undecided, since no order with opposed spins was tried. DFT often gives a metal weak moments that the real one lacks, so this one's may not be real."]}, "run_times": {"this_property": ["Our DFT code, r²SCAN+rVV10 single point with electric field gradients (3 atoms, 8,788 k-points, spin-polarised): 59 s on 4 vCPUs (Intel Xeon).", "Our DFT code, r²SCAN+rVV10 single point with electric field gradients on a coarser k-mesh as a check (3 atoms, 4,000 k-points, spin-polarised): 51 s on 4 vCPUs (Intel Xeon).", "Together these used 7.3 vCPU-minutes."]}}